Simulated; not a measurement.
{"material": "amorphous Si₀.₆La₀.₄O₁.₈ on 4H-SiC", "family": "amorphous insulators on GaN and silicon carbide", "design": {"channel": "4H-SiC", "host": "Si", "guest": "La", "share": 0.4, "nitrogen": 0}, "what": "one periodic stack of amorphous Si₀.₆La₀.₄O₁.₈ and 4H-SiC(0001), with two interfaces", "formula": "La14C120H24O75Si141", "method": "Quenched from the melt with the learned potential PET-MAD, and partly relaxed in r²SCAN with the channel's inner planes held. The barriers use this stack's line-up, HSE06 edges for the channel, and dielectric-dependent PBE0 edges for the vibrating glass. The channel is two mirrored halves, whose backs are capped with hydrogen and face each other across a gap.", "check_against_measurements": {"summary": "Barriers for holes were compared with 18 photoemission values from three groups, mostly of simple oxides on GaN. A change of insulator within one group's values was 0.63 eV off, against 1.03 eV for predicting no change, but among the metal oxides alone it was hardly better than predicting no change. Barriers for electrons failed the same check (1.6 eV off, no better than no change), and oxynitrides, the interface's own dipole and the other properties are unchecked.", "properties": {"barrier for holes": {"bar": "missed, with an error in a change of 0.63 eV, where 0.5 was allowed and predicting no change gives 1.03", "least_change_taken_as_resolved": "0.65 eV"}}, "failed": {"barrier for electrons": "an error in a change of 1.63 eV, against a bar of 0.50 and 1.60 for predicting no change"}}, "known_limit": "Against 12 measured cases on GaN and SiC, ten of this method's conduction edges were within about 0.8 eV, as often high as low. MgO's was about 3 eV too low, and that of an oxide of Al and Ti 1.5 eV too high. So a change in the barrier for electrons between insulators was no better than predicting none.", "caveats": ["By our own rule, a cell is partly crystallised if its cations' strongest Bragg peak is over half a perfect crystal's. Glassy ones have 0.15 to 0.4 of it, and some lie between.", "The hybrid's gaps of these glasses can miss those of real films by about 2 eV either way. Silica's is 9.9 eV against a measured 8.9 (Afanas'ev and Stesmans, 2000), and MgO's barriers on GaN are 2.3 eV for holes and 0.1 for electrons, against a measured 1.2 and 2.8 (Supardan and colleagues, 2019)."], "against_photoemission": "This very pair wasn't compared. In the check's SiO₂ on 4H-SiC, the insulator's conduction edge over the channel's valence edge is 0.13 eV above one group's measured value, and the barrier for holes is 0.88 eV above one group's measured value. This design may miss by another amount.", "quench_ps": 13.8, "partly_crystallised": false, "strongest_bragg_peak_of_the_cations": 0.254, "barriers_ev": {"electrons": 2.532, "holes": 1.685}, "r2scan_gap_at_one_k_point_ev": 2.873, "largest_force_left_ev_angstrom": 0.316, "structure_from_learned_potential": {"lattice_angstrom": [[9.228, 5.328, 0.0], [-9.228, 5.328, 0.0], [0.0, 0.0, 46.534]], "sites_fractional": [["Si", 0.9957, 0.4956, 0.5898], ["Si", 0.1657, 0.83, 0.5883], ["Si", 0.0023, 0.0071, 0.587], ["Si", 0.1657, 0.3355, 0.587], ["Si", 0.3447, 0.6719, 0.5892], ["Si", 0.3272, 0.1633, 0.5893], ["Si", 0.4973, 0.4968, 0.5885], ["Si", 0.6715, 0.8421, 0.5881], ["Si", 0.5002, 0.0018, 0.5877], ["Si", 0.664, 0.3382, 0.589], ["Si", 0.8398, 0.6734, 0.5892], ["Si", 0.8329, 0.1722, 0.5893], ["C", 0.1701, 0.6637, 0.5773], ["C", 0.3316, 0.999, 0.5758], ["C", 0.1682, 0.1705, 0.5741], ["C", 0.335, 0.5036, 0.5753], ["C", 0.5028, 0.8363, 0.5743], ["C", 0.4942, 0.3306, 0.5753], ["C", 0.6683, 0.6689, 0.5773], ["C", 0.8356, 0.006, 0.5751], ["C", 0.6659, 0.1699, 0.5756], ["C", 0.8352, 0.5049, 0.5755], ["C", 0.003, 0.8378, 0.5749], ["C", 0.999, 0.3345, 0.5747], ["Si", 0.1674, 0.6656, 0.5353], ["Si", 0.333, 0.0001, 0.5348], ["Si", 0.1672, 0.1674, 0.5341], ["Si", 0.3336, 0.5011, 0.5345], ["Si", 0.5, 0.8334, 0.5342], ["Si", 0.4985, 0.3324, 0.5348], ["Si", 0.6672, 0.6668, 0.5353], ["Si", 0.8336, 0.0014, 0.5345], ["Si", 0.6667, 0.1674, 0.5349], ["Si", 0.8338, 0.5009, 0.535], ["Si", 0.0005, 0.8338, 0.5345], ["Si", 0.9992, 0.3334, 0.5345], ["C", 0.1667, 0.5, 0.5214], ["C", 0.3333, 0.8333, 0.5214], ["C", 0.1667, 1.0, 0.5214], ["C", 0.3333, 0.3333, 0.5214], ["C", 0.5, 0.6667, 0.5214], ["C", 0.5, 0.1667, 0.5214], ["C", 0.6667, 0.5, 0.5214], ["C", 0.8333, 0.8333, 0.5214], ["C", 0.6667, 1.0, 0.5214], ["C", 0.8333, 0.3333, 0.5214], ["C", 0.0, 0.6667, 0.5214], ["C", 0.0, 0.1667, 0.5214], ["Si", 0.1667, 0.5, 0.4807], ["Si", 0.3333, 0.8333, 0.4807], ["Si", 0.1667, 1.0, 0.4807], ["Si", 0.3333, 0.3333, 0.4807], ["Si", 0.5, 0.6667, 0.4807], ["Si", 0.5, 0.1667, 0.4807], ["Si", 0.6667, 0.5, 0.4807], ["Si", 0.8333, 0.8333, 0.4807], ["Si", 0.6667, 1.0, 0.4807], ["Si", 0.8333, 0.3333, 0.4807], ["Si", 0.0, 0.6667, 0.4807], ["Si", 0.0, 0.1667, 0.4807], ["C", 0.1667, 0.6667, 0.4671], ["C", 0.3333, 0.0, 0.4671], ["C", 0.1667, 0.1667, 0.4671], ["C", 0.3333, 0.5, 0.4671], ["C", 0.5, 0.8333, 0.4671], ["C", 0.5, 0.3333, 0.4671], ["C", 0.6667, 0.6667, 0.4671], ["C", 0.8333, 0.0, 0.4671], ["C", 0.6667, 0.1667, 0.4671], ["C", 0.8333, 0.5, 0.4671], ["C", 0.0, 0.8333, 0.4671], ["C", 0.0, 0.3333, 0.4671], ["Si", 0.1667, 0.6667, 0.4266], ["Si", 0.3333, 0.0, 0.4266], ["Si", 0.1667, 0.1667, 0.4266], ["Si", 0.3333, 0.5, 0.4266], ["Si", 0.5, 0.8333, 0.4266], ["Si", 0.5, 0.3333, 0.4266], ["Si", 0.6667, 0.6667, 0.4266], ["Si", 0.8333, 0.0, 0.4266], ["Si", 0.6667, 0.1667, 0.4266], ["Si", 0.8333, 0.5, 0.4266], ["Si", 0.0, 0.8333, 0.4266], ["Si", 0.0, 0.3333, 0.4266], ["C", 1.0, 0.5, 0.4132], ["C", 0.1667, 0.8333, 0.4132], ["C", 0.0, 0.0, 0.4132], ["C", 0.1667, 0.3333, 0.4132], ["C", 0.3333, 0.6667, 0.4132], ["C", 0.3333, 0.1667, 0.4132], ["C", 0.5, 0.5, 0.4132], ["C", 0.6667, 0.8333, 0.4132], ["C", 0.5, 1.0, 0.4132], ["C", 0.6667, 0.3333, 0.4132], ["C", 0.8333, 0.6667, 0.4132], ["C", 0.8333, 0.1667, 0.4132], ["Si", 1.0, 0.5, 0.3725], ["Si", 0.1667, 0.8333, 0.3725], ["Si", 0.0, 0.0, 0.3725], ["Si", 0.1667, 0.3333, 0.3725], ["Si", 0.3333, 0.6667, 0.3725], ["Si", 0.3333, 0.1667, 0.3725], ["Si", 0.5, 0.5, 0.3725], ["Si", 0.6667, 0.8333, 0.3725], ["Si", 0.5, 1.0, 0.3725], ["Si", 0.6667, 0.3333, 0.3725], ["Si", 0.8333, 0.6667, 0.3725], ["Si", 0.8333, 0.1667, 0.3725], ["C", 0.1667, 0.6667, 0.3589], ["C", 0.3333, 0.0, 0.3589], ["C", 0.1667, 0.1667, 0.3589], ["C", 0.3333, 0.5, 0.3589], ["C", 0.5, 0.8333, 0.3589], ["C", 0.5, 0.3333, 0.3589], ["C", 0.6667, 0.6667, 0.3589], ["C", 0.8333, 0.0, 0.3589], ["C", 0.6667, 0.1667, 0.3589], ["C", 0.8333, 0.5, 0.3589], ["C", 0.0, 0.8333, 0.3589], ["C", 0.0, 0.3333, 0.3589], ["H", 0.1667, 0.6667, 0.3359], ["H", 0.3333, 0.0, 0.3359], ["H", 0.1667, 0.1667, 0.3359], ["H", 0.3333, 0.5, 0.3359], ["H", 0.5, 0.8333, 0.3359], ["H", 0.5, 0.3333, 0.3359], ["H", 0.6667, 0.6667, 0.3359], ["H", 0.8333, 0.0, 0.3359], ["H", 0.6667, 0.1667, 0.3359], ["H", 0.8333, 0.5, 0.3359], ["H", 0.0, 0.8333, 0.3359], ["H", 0.0, 0.3333, 0.3359], ["Si", 0.9995, 0.4995, 0.0005], ["Si", 0.1681, 0.8297, 0.9984], ["Si", 0.9997, 0.0004, 0.9995], ["Si", 0.1667, 0.3343, 0.0014], ["Si", 0.3343, 0.6702, 0.0001], ["Si", 0.3325, 0.1718, 0.9994], ["Si", 0.4986, 0.5004, 0.999], ["Si", 0.6732, 0.8398, 0.9977], ["Si", 0.5007, 0.0021, 0.0016], ["Si", 0.6664, 0.3345, 0.0016], ["Si", 0.8341, 0.6649, 0.9993], ["Si", 0.8312, 0.1693, 0.0022], ["C", 0.1677, 0.6671, 0.0139], ["C", 0.3319, 0.0019, 0.012], ["C", 0.1654, 0.1665, 0.0136], ["C", 0.3344, 0.5025, 0.0131], ["C", 0.5039, 0.8355, 0.0126], ["C", 0.4999, 0.3361, 0.0134], ["C", 0.6659, 0.6687, 0.0116], ["C", 0.8344, 0.0023, 0.0133], ["C", 0.6654, 0.168, 0.0154], ["C", 0.8328, 0.4997, 0.014], ["C", 0.0023, 0.8338, 0.0121], ["C", 0.0002, 0.3327, 0.014], ["Si", 0.1667, 0.6669, 0.0542], ["Si", 0.3325, 0.0003, 0.0537], ["Si", 0.1662, 0.1662, 0.0542], ["Si", 0.3338, 0.5008, 0.0541], ["Si", 0.5012, 0.8336, 0.0539], ["Si", 0.5, 0.3341, 0.0542], ["Si", 0.6661, 0.667, 0.0533], ["Si", 0.8333, 1.0, 0.0542], ["Si", 0.6664, 0.167, 0.0552], ["Si", 0.8332, 0.5002, 0.0543], ["Si", 0.0008, 0.8333, 0.0535], ["Si", 0.0002, 0.3332, 0.0546], ["C", 0.1667, 0.5, 0.0675], ["C", 0.3333, 0.8333, 0.0675], ["C", 0.1667, 1.0, 0.0675], ["C", 0.3333, 0.3333, 0.0675], ["C", 0.5, 0.6667, 0.0675], ["C", 0.5, 0.1667, 0.0675], ["C", 0.6667, 0.5, 0.0675], ["C", 0.8333, 0.8333, 0.0675], ["C", 0.6667, 1.0, 0.0675], ["C", 0.8333, 0.3333, 0.0675], ["C", 0.0, 0.6667, 0.0675], ["C", 0.0, 0.1667, 0.0675], ["Si", 0.1667, 0.5, 0.1082], ["Si", 0.3333, 0.8333, 0.1082], ["Si", 0.1667, 1.0, 0.1082], ["Si", 0.3333, 0.3333, 0.1082], ["Si", 0.5, 0.6667, 0.1082], ["Si", 0.5, 0.1667, 0.1082], ["Si", 0.6667, 0.5, 0.1082], ["Si", 0.8333, 0.8333, 0.1082], ["Si", 0.6667, 1.0, 0.1082], ["Si", 0.8333, 0.3333, 0.1082], ["Si", 0.0, 0.6667, 0.1082], ["Si", 0.0, 0.1667, 0.1082], ["C", 0.1667, 0.6667, 0.1218], ["C", 0.3333, 0.0, 0.1218], ["C", 0.1667, 0.1667, 0.1218], ["C", 0.3333, 0.5, 0.1218], ["C", 0.5, 0.8333, 0.1218], ["C", 0.5, 0.3333, 0.1218], ["C", 0.6667, 0.6667, 0.1218], ["C", 0.8333, 0.0, 0.1218], ["C", 0.6667, 0.1667, 0.1218], ["C", 0.8333, 0.5, 0.1218], ["C", 0.0, 0.8333, 0.1218], ["C", 0.0, 0.3333, 0.1218], ["Si", 0.1667, 0.6667, 0.1623], ["Si", 0.3333, 0.0, 0.1623], ["Si", 0.1667, 0.1667, 0.1623], ["Si", 0.3333, 0.5, 0.1623], ["Si", 0.5, 0.8333, 0.1623], ["Si", 0.5, 0.3333, 0.1623], ["Si", 0.6667, 0.6667, 0.1623], ["Si", 0.8333, 0.0, 0.1623], ["Si", 0.6667, 0.1667, 0.1623], ["Si", 0.8333, 0.5, 0.1623], ["Si", 0.0, 0.8333, 0.1623], ["Si", 0.0, 0.3333, 0.1623], ["C", 1.0, 0.5, 0.1757], ["C", 0.1667, 0.8333, 0.1757], ["C", 0.0, 0.0, 0.1757], ["C", 0.1667, 0.3333, 0.1757], ["C", 0.3333, 0.6667, 0.1757], ["C", 0.3333, 0.1667, 0.1757], ["C", 0.5, 0.5, 0.1757], ["C", 0.6667, 0.8333, 0.1757], ["C", 0.5, 1.0, 0.1757], ["C", 0.6667, 0.3333, 0.1757], ["C", 0.8333, 0.6667, 0.1757], ["C", 0.8333, 0.1667, 0.1757], ["Si", 1.0, 0.5, 0.2164], ["Si", 0.1667, 0.8333, 0.2164], ["Si", 0.0, 0.0, 0.2164], ["Si", 0.1667, 0.3333, 0.2164], ["Si", 0.3333, 0.6667, 0.2164], ["Si", 0.3333, 0.1667, 0.2164], ["Si", 0.5, 0.5, 0.2164], ["Si", 0.6667, 0.8333, 0.2164], ["Si", 0.5, 1.0, 0.2164], ["Si", 0.6667, 0.3333, 0.2164], ["Si", 0.8333, 0.6667, 0.2164], ["Si", 0.8333, 0.1667, 0.2164], ["C", 0.1667, 0.6667, 0.23], ["C", 0.3333, 0.0, 0.23], ["C", 0.1667, 0.1667, 0.23], ["C", 0.3333, 0.5, 0.23], ["C", 0.5, 0.8333, 0.23], ["C", 0.5, 0.3333, 0.23], ["C", 0.6667, 0.6667, 0.23], ["C", 0.8333, 0.0, 0.23], ["C", 0.6667, 0.1667, 0.23], ["C", 0.8333, 0.5, 0.23], ["C", 0.0, 0.8333, 0.23], ["C", 0.0, 0.3333, 0.23], ["H", 0.1667, 0.6667, 0.253], ["H", 0.3333, 0.0, 0.253], ["H", 0.1667, 0.1667, 0.253], ["H", 0.3333, 0.5, 0.253], ["H", 0.5, 0.8333, 0.253], ["H", 0.5, 0.3333, 0.253], ["H", 0.6667, 0.6667, 0.253], ["H", 0.8333, 0.0, 0.253], ["H", 0.6667, 0.1667, 0.253], ["H", 0.8333, 0.5, 0.253], ["H", 0.0, 0.8333, 0.253], ["H", 0.0, 0.3333, 0.253], ["La", 0.3466, 0.0351, 0.8295], ["O", 0.8657, 0.6979, 0.6248], ["O", 0.2999, 0.4815, 0.8231], ["O", 0.1475, 0.8037, 0.6232], ["O", 0.4657, 0.0346, 0.8764], ["La", 0.6543, 0.0168, 0.7165], ["Si", 0.6567, 0.165, 0.9543], ["O", 0.1606, 0.6084, 0.9219], ["O", 0.9666, 0.0705, 0.8451], ["O", 0.4634, 0.242, 0.7203], ["O", 0.662, 0.1622, 0.9195], ["O", 0.9478, 0.3865, 0.8274], ["Si", 0.2298, 0.4035, 0.7904], ["O", 0.0293, 0.4122, 0.8796], ["O", 0.4295, 0.9813, 0.7341], ["O", 0.2746, 0.7227, 0.8211], ["Si", 0.8856, 0.3369, 0.742], ["O", 0.9861, 0.5101, 0.7357], ["O", 0.2699, 0.0535, 0.9163], ["O", 0.0979, 0.237, 0.7894], ["O", 0.7436, 0.2803, 0.8683], ["O", 0.9375, 0.7762, 0.752], ["O", 0.2938, 0.1362, 0.6244], ["O", 0.1817, 0.338, 0.9657], ["O", 0.5518, 0.3318, 0.8996], ["Si", 0.1468, 0.0727, 0.6442], ["O", 0.774, 0.3233, 0.6689], ["O", 0.1188, 0.9589, 0.8126], ["O", 0.8078, 0.1755, 0.9666], ["O", 0.6724, 0.8707, 0.6227], ["O", 0.9617, 0.6546, 0.6714], ["La", 0.7108, 0.5765, 0.9246], ["Si", 0.8203, 0.6377, 0.845], ["Si", 0.0153, 0.7662, 0.6454], ["O", 0.3689, 0.3986, 0.7752], ["La", 0.0195, 0.5703, 0.7915], ["O", 0.1645, 0.1943, 0.6669], ["Si", 0.4546, 0.313, 0.7838], ["O", 0.4742, 0.3015, 0.8175], ["O", 0.6569, 0.3553, 0.6225], ["La", 0.6334, 0.9573, 0.8748], ["O", 0.4921, 0.9784, 0.6226], ["La", 0.6956, 0.4928, 0.6635], ["O", 0.6993, 0.5128, 0.7143], ["O", 0.3286, 0.2007, 0.9647], ["La", 0.2088, 0.66, 0.8733], ["O", 0.8277, 0.6543, 0.9652], ["O", 0.2737, 0.1562, 0.8592], ["La", 0.6987, 0.7004, 0.7723], ["La", 0.0516, 0.7389, 0.7185], ["La", 0.4228, 0.3899, 0.8636], ["O", 0.8684, 0.9259, 0.7977], ["Si", 0.625, 0.365, 0.7315], ["O", 0.8889, 0.0798, 0.92], ["Si", 0.1605, 0.3373, 0.6563], ["O", 0.1936, 0.0092, 0.7284], ["O", 0.374, 0.1443, 0.7717], ["O", 0.016, 0.3311, 0.6666], ["O", 0.8102, 0.612, 0.8108], ["La", 0.8485, 0.1504, 0.8079], ["O", 0.1665, 0.338, 0.6215], ["Si", 0.4485, 0.5809, 0.6482], ["O", 0.4038, 0.6951, 0.6277], ["Si", 0.9064, 0.409, 0.8591], ["O", 0.9995, 0.4895, 0.9666], ["Si", 0.3626, 0.0858, 0.7374], ["O", 0.8347, 0.1904, 0.6241], ["O", 0.3406, 0.6865, 0.9648], ["O", 0.7528, 0.9037, 0.7421], ["O", 0.8454, 0.828, 0.9177], ["O", 0.3619, 0.857, 0.918], ["Si", 0.5423, 0.8781, 0.6399], ["O", 0.7167, 0.2789, 0.7298], ["O", 0.2914, 0.345, 0.9159], ["O", 0.1844, 0.8158, 0.9633], ["O", 0.7015, 0.8624, 0.962], ["O", 0.9877, 0.0006, 0.9642], ["O", 0.1879, 0.5129, 0.7759], ["O", 0.9095, 0.8143, 0.85], ["Si", 0.8878, 0.3288, 0.6468], ["O", 0.6396, 0.0219, 0.8332], ["Si", 0.3964, 0.6687, 0.8229], ["O", 0.0111, 0.0224, 0.622], ["Si", 0.8512, 0.9432, 0.9413], ["O", 0.0893, 0.9236, 0.6625], ["O", 0.8603, 0.3307, 0.7765], ["Si", 0.2555, 0.7404, 0.9433], ["O", 0.6792, 0.5707, 0.8651], ["O", 0.5898, 0.6535, 0.6664], ["O", 0.4478, 0.7044, 0.8575], ["O", 0.4753, 0.4791, 0.9626], ["La", 0.0058, 0.038, 0.7524], ["Si", 0.6833, 0.3024, 0.8995], ["O", 0.5561, 0.9051, 0.6728], ["Si", 0.3281, 0.9691, 0.8983], ["O", 0.9749, 0.4736, 0.6247], ["La", 0.0795, 0.0324, 0.8904], ["O", 0.4755, 0.4866, 0.6234], ["O", 0.1943, 0.8683, 0.8754], ["O", 0.9293, 0.5753, 0.8576], ["O", 0.5189, 0.0195, 0.9662], ["O", 0.5245, 0.7176, 0.8004], ["O", 0.6059, 0.4036, 0.7652], ["La", 0.0061, 0.3577, 0.9299], ["O", 0.8223, 0.4394, 0.9139], ["Si", 0.9722, 0.9456, 0.8254], ["Si", 0.3214, 0.3354, 0.9491], ["O", 0.6567, 0.31, 0.9659], ["O", 0.9118, 0.2063, 0.732], ["O", 0.3035, 0.482, 0.6666]]}, "structure_after_r2scan": {"lattice_angstrom": [[9.228, 5.328, 0.0], [-9.228, 5.328, 0.0], [0.0, 0.0, 46.534]], "sites_fractional": [["Si", 0.9955, 0.4942, 0.5897], ["Si", 0.1649, 0.8283, 0.5885], ["Si", 0.0015, 0.0057, 0.5872], ["Si", 0.1653, 0.3341, 0.5871], ["Si", 0.3432, 0.6701, 0.5891], ["Si", 0.3267, 0.1616, 0.5893], ["Si", 0.4968, 0.4959, 0.5888], ["Si", 0.6706, 0.8405, 0.5885], ["Si", 0.4998, 0.0004, 0.5881], ["Si", 0.663, 0.3365, 0.5892], ["Si", 0.8388, 0.6722, 0.5892], ["Si", 0.8324, 0.1709, 0.5893], ["C", 0.1693, 0.6627, 0.5772], ["C", 0.3314, 0.9975, 0.5759], ["C", 0.1676, 0.1693, 0.5742], ["C", 0.3345, 0.5022, 0.5754], ["C", 0.502, 0.8348, 0.5745], ["C", 0.4937, 0.3298, 0.5755], ["C", 0.6674, 0.6678, 0.5773], ["C", 0.8346, 0.0043, 0.5752], ["C", 0.6652, 0.1685, 0.5757], ["C", 0.8346, 0.5036, 0.5756], ["C", 0.0024, 0.8368, 0.575], ["C", 0.9989, 0.3332, 0.5747], ["Si", 0.1674, 0.6653, 0.5353], ["Si", 0.3329, 0.9998, 0.535], ["Si", 0.1671, 0.1672, 0.5343], ["Si", 0.3335, 0.5008, 0.5346], ["Si", 0.5, 0.8332, 0.5344], ["Si", 0.4982, 0.3321, 0.535], ["Si", 0.667, 0.6666, 0.5354], ["Si", 0.8335, 0.0012, 0.5347], ["Si", 0.6665, 0.1671, 0.5351], ["Si", 0.8337, 0.5007, 0.5352], ["Si", 0.0004, 0.8338, 0.5346], ["Si", 0.9992, 0.333, 0.5346], ["C", 0.1667, 0.5, 0.5214], ["C", 0.3333, 0.8333, 0.5214], ["C", 0.1667, 1.0, 0.5214], ["C", 0.3333, 0.3333, 0.5214], ["C", 0.5, 0.6667, 0.5214], ["C", 0.5, 0.1667, 0.5214], ["C", 0.6667, 0.5, 0.5214], ["C", 0.8333, 0.8333, 0.5214], ["C", 0.6667, 1.0, 0.5214], ["C", 0.8333, 0.3333, 0.5214], ["C", 0.0, 0.6667, 0.5214], ["C", 0.0, 0.1667, 0.5214], ["Si", 0.1667, 0.5, 0.4807], ["Si", 0.3333, 0.8333, 0.4807], ["Si", 0.1667, 1.0, 0.4807], ["Si", 0.3333, 0.3333, 0.4807], ["Si", 0.5, 0.6667, 0.4807], ["Si", 0.5, 0.1667, 0.4807], ["Si", 0.6667, 0.5, 0.4807], ["Si", 0.8333, 0.8333, 0.4807], ["Si", 0.6667, 1.0, 0.4807], ["Si", 0.8333, 0.3333, 0.4807], ["Si", 0.0, 0.6667, 0.4807], ["Si", 0.0, 0.1667, 0.4807], ["C", 0.1667, 0.6667, 0.4671], ["C", 0.3333, 0.0, 0.4671], ["C", 0.1667, 0.1667, 0.4671], ["C", 0.3333, 0.5, 0.4671], ["C", 0.5, 0.8333, 0.4671], ["C", 0.5, 0.3333, 0.4671], ["C", 0.6667, 0.6667, 0.4671], ["C", 0.8333, 0.0, 0.4671], ["C", 0.6667, 0.1667, 0.4671], ["C", 0.8333, 0.5, 0.4671], ["C", 0.0, 0.8333, 0.4671], ["C", 0.0, 0.3333, 0.4671], ["Si", 0.1667, 0.6667, 0.4266], ["Si", 0.3333, 0.0, 0.4266], ["Si", 0.1667, 0.1667, 0.4266], ["Si", 0.3333, 0.5, 0.4266], ["Si", 0.5, 0.8333, 0.4266], ["Si", 0.5, 0.3333, 0.4266], ["Si", 0.6667, 0.6667, 0.4266], ["Si", 0.8333, 0.0, 0.4266], ["Si", 0.6667, 0.1667, 0.4266], ["Si", 0.8333, 0.5, 0.4266], ["Si", 0.0, 0.8333, 0.4266], ["Si", 0.0, 0.3333, 0.4266], ["C", 1.0, 0.5, 0.4132], ["C", 0.1667, 0.8333, 0.4132], ["C", 0.0, 0.0, 0.4132], ["C", 0.1667, 0.3333, 0.4132], ["C", 0.3333, 0.6667, 0.4132], ["C", 0.3333, 0.1667, 0.4132], ["C", 0.5, 0.5, 0.4132], ["C", 0.6667, 0.8333, 0.4132], ["C", 0.5, 1.0, 0.4132], ["C", 0.6667, 0.3333, 0.4132], ["C", 0.8333, 0.6667, 0.4132], ["C", 0.8333, 0.1667, 0.4132], ["Si", 1.0, 0.5, 0.3725], ["Si", 0.1667, 0.8333, 0.3725], ["Si", 0.0, 0.0, 0.3725], ["Si", 0.1667, 0.3333, 0.3725], ["Si", 0.3333, 0.6667, 0.3725], ["Si", 0.3333, 0.1667, 0.3725], ["Si", 0.5, 0.5, 0.3725], ["Si", 0.6667, 0.8333, 0.3725], ["Si", 0.5, 1.0, 0.3725], ["Si", 0.6667, 0.3333, 0.3725], ["Si", 0.8333, 0.6667, 0.3725], ["Si", 0.8333, 0.1667, 0.3725], ["C", 0.1667, 0.6667, 0.3589], ["C", 0.3333, 0.0, 0.3589], ["C", 0.1667, 0.1667, 0.3589], ["C", 0.3333, 0.5, 0.3589], ["C", 0.5, 0.8333, 0.3589], ["C", 0.5, 0.3333, 0.3589], ["C", 0.6667, 0.6667, 0.3589], ["C", 0.8333, 0.0, 0.3589], ["C", 0.6667, 0.1667, 0.3589], ["C", 0.8333, 0.5, 0.3589], ["C", 0.0, 0.8333, 0.3589], ["C", 0.0, 0.3333, 0.3589], ["H", 0.1667, 0.6667, 0.3359], ["H", 0.3333, 0.0, 0.3359], ["H", 0.1667, 0.1667, 0.3359], ["H", 0.3333, 0.5, 0.3359], ["H", 0.5, 0.8333, 0.3359], ["H", 0.5, 0.3333, 0.3359], ["H", 0.6667, 0.6667, 0.3359], ["H", 0.8333, 0.0, 0.3359], ["H", 0.6667, 0.1667, 0.3359], ["H", 0.8333, 0.5, 0.3359], ["H", 0.0, 0.8333, 0.3359], ["H", 0.0, 0.3333, 0.3359], ["Si", 0.9986, 0.4966, 0.0005], ["Si", 0.1667, 0.8268, 0.9986], ["Si", 0.998, 0.9968, 0.9996], ["Si", 0.1669, 0.3323, 0.0011], ["Si", 0.333, 0.6673, 0.0003], ["Si", 0.3321, 0.1696, 0.9993], ["Si", 0.4989, 0.4989, 0.9995], ["Si", 0.672, 0.8373, 0.9981], ["Si", 0.4994, 0.9992, 0.0018], ["Si", 0.6657, 0.3315, 0.0014], ["Si", 0.8323, 0.6616, 0.9994], ["Si", 0.8308, 0.1666, 0.0024], ["C", 0.1665, 0.6646, 0.0141], ["C", 0.3309, 0.9998, 0.012], ["C", 0.1645, 0.1639, 0.0134], ["C", 0.3338, 0.5004, 0.0133], ["C", 0.5026, 0.833, 0.0129], ["C", 0.4998, 0.3337, 0.0135], ["C", 0.6656, 0.6672, 0.0121], ["C", 0.834, 0.0003, 0.0136], ["C", 0.6647, 0.1656, 0.0155], ["C", 0.832, 0.4971, 0.0141], ["C", 0.0011, 0.831, 0.0122], ["C", 0.0004, 0.3304, 0.014], ["Si", 0.1664, 0.6664, 0.0541], ["Si", 0.3322, 1.0, 0.0535], ["Si", 0.1658, 0.1656, 0.054], ["Si", 0.3336, 0.5004, 0.054], ["Si", 0.501, 0.8331, 0.0538], ["Si", 0.5001, 0.3336, 0.0541], ["Si", 0.6659, 0.6667, 0.0534], ["Si", 0.8333, 0.9997, 0.0541], ["Si", 0.6663, 0.1666, 0.0551], ["Si", 0.833, 0.4995, 0.0541], ["Si", 0.0006, 0.8327, 0.0533], ["Si", 0.0003, 0.3327, 0.0544], ["C", 0.1667, 0.5, 0.0675], ["C", 0.3333, 0.8333, 0.0675], ["C", 0.1667, 1.0, 0.0675], ["C", 0.3333, 0.3333, 0.0675], ["C", 0.5, 0.6667, 0.0675], ["C", 0.5, 0.1667, 0.0675], ["C", 0.6667, 0.5, 0.0675], ["C", 0.8333, 0.8333, 0.0675], ["C", 0.6667, 1.0, 0.0675], ["C", 0.8333, 0.3333, 0.0675], ["C", 0.0, 0.6667, 0.0675], ["C", 0.0, 0.1667, 0.0675], ["Si", 0.1667, 0.5, 0.1082], ["Si", 0.3333, 0.8333, 0.1082], ["Si", 0.1667, 1.0, 0.1082], ["Si", 0.3333, 0.3333, 0.1082], ["Si", 0.5, 0.6667, 0.1082], ["Si", 0.5, 0.1667, 0.1082], ["Si", 0.6667, 0.5, 0.1082], ["Si", 0.8333, 0.8333, 0.1082], ["Si", 0.6667, 1.0, 0.1082], ["Si", 0.8333, 0.3333, 0.1082], ["Si", 0.0, 0.6667, 0.1082], ["Si", 0.0, 0.1667, 0.1082], ["C", 0.1667, 0.6667, 0.1218], ["C", 0.3333, 0.0, 0.1218], ["C", 0.1667, 0.1667, 0.1218], ["C", 0.3333, 0.5, 0.1218], ["C", 0.5, 0.8333, 0.1218], ["C", 0.5, 0.3333, 0.1218], ["C", 0.6667, 0.6667, 0.1218], ["C", 0.8333, 0.0, 0.1218], ["C", 0.6667, 0.1667, 0.1218], ["C", 0.8333, 0.5, 0.1218], ["C", 0.0, 0.8333, 0.1218], ["C", 0.0, 0.3333, 0.1218], ["Si", 0.1667, 0.6667, 0.1623], ["Si", 0.3333, 0.0, 0.1623], ["Si", 0.1667, 0.1667, 0.1623], ["Si", 0.3333, 0.5, 0.1623], ["Si", 0.5, 0.8333, 0.1623], ["Si", 0.5, 0.3333, 0.1623], ["Si", 0.6667, 0.6667, 0.1623], ["Si", 0.8333, 0.0, 0.1623], ["Si", 0.6667, 0.1667, 0.1623], ["Si", 0.8333, 0.5, 0.1623], ["Si", 0.0, 0.8333, 0.1623], ["Si", 0.0, 0.3333, 0.1623], ["C", 1.0, 0.5, 0.1757], ["C", 0.1667, 0.8333, 0.1757], ["C", 0.0, 0.0, 0.1757], ["C", 0.1667, 0.3333, 0.1757], ["C", 0.3333, 0.6667, 0.1757], ["C", 0.3333, 0.1667, 0.1757], ["C", 0.5, 0.5, 0.1757], ["C", 0.6667, 0.8333, 0.1757], ["C", 0.5, 1.0, 0.1757], ["C", 0.6667, 0.3333, 0.1757], ["C", 0.8333, 0.6667, 0.1757], ["C", 0.8333, 0.1667, 0.1757], ["Si", 1.0, 0.5, 0.2164], ["Si", 0.1667, 0.8333, 0.2164], ["Si", 0.0, 0.0, 0.2164], ["Si", 0.1667, 0.3333, 0.2164], ["Si", 0.3333, 0.6667, 0.2164], ["Si", 0.3333, 0.1667, 0.2164], ["Si", 0.5, 0.5, 0.2164], ["Si", 0.6667, 0.8333, 0.2164], ["Si", 0.5, 1.0, 0.2164], ["Si", 0.6667, 0.3333, 0.2164], ["Si", 0.8333, 0.6667, 0.2164], ["Si", 0.8333, 0.1667, 0.2164], ["C", 0.1667, 0.6667, 0.23], ["C", 0.3333, 0.0, 0.23], ["C", 0.1667, 0.1667, 0.23], ["C", 0.3333, 0.5, 0.23], ["C", 0.5, 0.8333, 0.23], ["C", 0.5, 0.3333, 0.23], ["C", 0.6667, 0.6667, 0.23], ["C", 0.8333, 0.0, 0.23], ["C", 0.6667, 0.1667, 0.23], ["C", 0.8333, 0.5, 0.23], ["C", 0.0, 0.8333, 0.23], ["C", 0.0, 0.3333, 0.23], ["H", 0.1667, 0.6667, 0.253], ["H", 0.3333, 0.0, 0.253], ["H", 0.1667, 0.1667, 0.253], ["H", 0.3333, 0.5, 0.253], ["H", 0.5, 0.8333, 0.253], ["H", 0.5, 0.3333, 0.253], ["H", 0.6667, 0.6667, 0.253], ["H", 0.8333, 0.0, 0.253], ["H", 0.6667, 0.1667, 0.253], ["H", 0.8333, 0.5, 0.253], ["H", 0.0, 0.8333, 0.253], ["H", 0.0, 0.3333, 0.253], ["La", 0.3356, 0.0115, 0.8299], ["O", 0.8639, 0.698, 0.6249], ["O", 0.2968, 0.452, 0.8236], ["O", 0.1452, 0.7999, 0.6233], ["O", 0.4652, 0.0176, 0.8754], ["La", 0.6616, 0.965, 0.7192], ["Si", 0.6552, 0.1581, 0.9542], ["O", 0.1534, 0.6003, 0.9223], ["O", 0.9247, 0.0251, 0.8465], ["O", 0.4543, 0.1941, 0.7206], ["O", 0.662, 0.149, 0.9198], ["O", 0.9454, 0.3471, 0.8262], ["Si", 0.2225, 0.3685, 0.7916], ["O", 0.0378, 0.3949, 0.8792], ["O", 0.4518, 0.9515, 0.7392], ["O", 0.2659, 0.6921, 0.8213], ["Si", 0.8754, 0.3019, 0.742], ["O", 0.9908, 0.4611, 0.7305], ["O", 0.2698, 0.0421, 0.9153], ["O", 0.0952, 0.1998, 0.7918], ["O", 0.7505, 0.2554, 0.8687], ["O", 0.9619, 0.7154, 0.7586], ["O", 0.2928, 0.1331, 0.6244], ["O", 0.1843, 0.3361, 0.9652], ["O", 0.551, 0.3091, 0.8985], ["Si", 0.146, 0.0707, 0.644], ["O", 0.7782, 0.3275, 0.6686], ["O", 0.1012, 0.9438, 0.811], ["O", 0.8065, 0.1703, 0.9669], ["O", 0.6707, 0.8684, 0.6232], ["O", 0.9601, 0.651, 0.6709], ["La", 0.7086, 0.5591, 0.9245], ["Si", 0.8185, 0.608, 0.8457], ["Si", 0.0134, 0.7653, 0.6454], ["O", 0.3625, 0.3646, 0.7759], ["La", 0.0158, 0.551, 0.7923], ["O", 0.1665, 0.1935, 0.6668], ["Si", 0.447, 0.277, 0.7837], ["O", 0.4697, 0.2686, 0.8174], ["O", 0.6539, 0.3507, 0.6227], ["La", 0.6491, 0.9502, 0.8681], ["O", 0.4919, 0.9769, 0.623], ["La", 0.6932, 0.4872, 0.6636], ["O", 0.6827, 0.4726, 0.7139], ["O", 0.3299, 0.1991, 0.9645], ["La", 0.2146, 0.6451, 0.8739], ["O", 0.8211, 0.6466, 0.9654], ["O", 0.2573, 0.135, 0.8587], ["La", 0.6852, 0.6545, 0.7734], ["La", 0.0533, 0.6863, 0.7181], ["La", 0.4191, 0.3669, 0.864], ["O", 0.8451, 0.8814, 0.7988], ["Si", 0.6157, 0.3227, 0.7305], ["O", 0.8928, 0.0708, 0.92], ["Si", 0.1605, 0.3354, 0.6564], ["O", 0.2001, 0.9487, 0.7297], ["O", 0.3608, 0.1052, 0.7723], ["O", 0.0153, 0.3275, 0.6668], ["O", 0.7934, 0.5782, 0.8118], ["La", 0.8396, 0.127, 0.8009], ["O", 0.1671, 0.3378, 0.6217], ["Si", 0.4477, 0.5798, 0.6487], ["O", 0.4021, 0.6926, 0.628], ["Si", 0.9126, 0.3798, 0.8577], ["O", 0.9968, 0.4827, 0.9667], ["Si", 0.3684, 0.0413, 0.7391], ["O", 0.8342, 0.1883, 0.6242], ["O", 0.3365, 0.6802, 0.9652], ["O", 0.77, 0.8506, 0.7417], ["O", 0.8353, 0.813, 0.9184], ["O", 0.3603, 0.8474, 0.9189], ["Si", 0.5401, 0.8753, 0.6402], ["O", 0.7119, 0.2421, 0.7277], ["O", 0.3117, 0.354, 0.9158], ["O", 0.1801, 0.8091, 0.9635], ["O", 0.699, 0.8594, 0.9626], ["O", 0.9833, 0.9909, 0.9644], ["O", 0.1741, 0.4732, 0.7772], ["O", 0.9148, 0.7851, 0.8506], ["Si", 0.889, 0.3276, 0.6466], ["O", 0.6307, 0.0125, 0.8271], ["Si", 0.3893, 0.6395, 0.8221], ["O", 0.0101, 0.0225, 0.6221], ["Si", 0.8463, 0.9332, 0.9414], ["O", 0.0867, 0.9219, 0.6623], ["O", 0.8461, 0.3236, 0.7755], ["Si", 0.2504, 0.7324, 0.9436], ["O", 0.6829, 0.5493, 0.8669], ["O", 0.5858, 0.6492, 0.6679], ["O", 0.4487, 0.6838, 0.8561], ["O", 0.478, 0.4786, 0.9634], ["La", 0.0267, 0.9779, 0.7602], ["Si", 0.6855, 0.2847, 0.8986], ["O", 0.5497, 0.8955, 0.6733], ["Si", 0.3304, 0.9568, 0.898], ["O", 0.977, 0.4717, 0.6246], ["La", 0.0681, 0.0017, 0.8905], ["O", 0.4762, 0.4869, 0.6239], ["O", 0.1945, 0.8517, 0.8755], ["O", 0.9312, 0.545, 0.8551], ["O", 0.5172, 0.0148, 0.9666], ["O", 0.5132, 0.6839, 0.7987], ["O", 0.5954, 0.3609, 0.7643], ["La", 0.0024, 0.3474, 0.9299], ["O", 0.8224, 0.4245, 0.9131], ["Si", 0.9512, 0.9139, 0.8264], ["Si", 0.327, 0.3366, 0.9492], ["O", 0.6548, 0.3037, 0.9658], ["O", 0.8893, 0.1568, 0.7404], ["O", 0.3019, 0.481, 0.667]]}, "definitions": "The barrier for holes is the channel's valence edge less the insulator's, and that for electrons is the insulator's conduction edge less the channel's. By our own rule, the glass's valence edge passes over one filled level for every 20 anions, which in oxides usually puts it 0.2 to 0.7 eV under the highest, and with nitrogen can put it further. Its conduction edge passes over up to as many empty levels that are spread over fewer than ten atoms.", "run_times": ["r²SCAN and HSE06 on the channel's crystal (8 atoms): 8 s on 16 vCPUs (Intel Xeon).", "melt, quench and vibrations of the glass with PET-MAD, 6 runs (112 atoms): 1,949 to 2,708 s each on 4 vCPUs (AMD EPYC).", "r²SCAN relaxation of the glass in the DFT code, 6 runs (112 atoms): 209 to 543 s each on 16 vCPUs (AMD EPYC).", "levels of the glass in the DFT code, once with HSE06 and twice with dielectric-dependent PBE0, 6 runs (112 atoms): 307 to 638 s each on 16 vCPUs (AMD EPYC).", "melt and quench of the insulator on the channel with PET-MAD, 10 runs (278 atoms): 649 to 1,363 s each on 16 vCPUs (AMD EPYC, Intel Xeon).", "r²SCAN relaxation of the stack in the DFT code, 10 runs (374 atoms): 213 to 959 s each on 16 vCPUs (AMD EPYC, Intel Xeon)."]}